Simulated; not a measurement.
{"formula": "TlTiO(PO4)", "space_group": "Pnna", "property": "orbital make-up of the electronic states", "method": {"name": "r²SCAN, with Löwdin's projections of the states", "program": "our DFT code", "known_error": "In our tests on 61 crystals, our DFT code and VASP agreed within 0.05 eV on a centre and 1 point on a share nine times in ten, but another choice of orbitals often changes a share by 10 to 60% of itself, and typically moves a centre by 0.1 eV, or by 0.3 for an early metal's d and 0.7 for a metal's p."}, "notes": ["Our DFT code projects the states on free atoms' orbitals, made orthogonal by Löwdin's method, and our own script averages over energy, so counts and shares are approximate.", "A shell's centre is the mean energy of the middle 80% of its filled states, over all its element's atoms, and its marks are the means around their 10% and 90% points. Its count includes its share of the bonds, so a formally empty shell has one too.", "What a shell has below the lowest energy that is counted, as in the 2s bands of N, O and F, is left out, so its count can be short.", "Energies are from the valence-band top, and states are counted down to −12 eV, or −17 for Tl 6s. A shell may have gaps between its marks, so its centre is a mean and needn't be a level. Weight in a distant band can pull a mark far out, and the centre too.", "The shares of the highest filled and the lowest empty state are means over any states that are degenerate with them. Those within 0.3 eV can differ, since a flatter band nearby can outweigh that state.", "The rest of the states lies in shells that aren't named, such as most elements' outer s, or in no orbital, as between the atoms. Most metals' empty p shells aren't projected on, so their neighbours' counts and shares take in part of that weight.", "These states are calculated without spin–orbit coupling, which would split Tl 6p.", "The remaining notes are on the crystal's structure and ground state.", "The gap in r²SCAN is typically 20 to 30% too narrow, by our tests."], "structure": {"cell": {"a": 12.954, "b": 10.52, "c": 6.503}, "sites": [["Tl", "8e", 0.1449, 0.1437, 0.4535], ["Ti", "4a", 0, 0, 0], ["Ti", "4d", 0.8806, 0.25, 0.25], ["P", "4c", 0.25, 0, 0.9172], ["P", "4d", 0.4311, 0.25, 0.25], ["O", "8e", 0.0034, 0.1357, 0.7914], ["O", "8e", 0.0275, 0.6231, 0.7041], ["O", "8e", 0.1352, 0.7213, 0.0599], ["O", "8e", 0.1531, 0.0183, 0.0525], ["O", "8e", 0.2371, 0.6187, 0.7185]], "relaxed_in": "r²SCAN", "starting_structure": "a calculated one from the Materials Project"}, "values": {"filled_shells": {"Tl 6s": {"electrons_per_atom": 1.9, "centre_eV": -2.63, "lower_mark_eV": -5.3, "upper_mark_eV": -0.4}, "Tl 6p": {"electrons_per_atom": 0.5, "centre_eV": -3.43, "lower_mark_eV": -6.3, "upper_mark_eV": -1.3}, "Ti 3d": {"electrons_per_atom": 1.9, "centre_eV": -3.67, "lower_mark_eV": -6.4, "upper_mark_eV": -1.4}, "P 3p": {"electrons_per_atom": 1.0, "centre_eV": -5.68, "lower_mark_eV": -6.4, "upper_mark_eV": -3.1}, "O 2p": {"electrons_per_atom": 4.9, "centre_eV": -3.15, "lower_mark_eV": -6.4, "upper_mark_eV": -1.0}}, "shares_within_0.3_eV_of_the_valence_band_top_percent": {"O 2p": 61, "Tl 6s": 34, "Ti 3d": 2, "Tl 6p": 1, "the rest": 2}, "shares_within_0.3_eV_of_the_conduction_band_bottom_percent": {"Ti 3d": 88, "O 2p": 8, "Tl 6p": 1, "P 3p": 1, "the rest": 2}, "shares_of_the_highest_filled_state_percent": {"O 2p": 61, "Tl 6s": 36, "Tl 6p": 1, "the rest": 2}, "shares_of_the_lowest_empty_state_percent": {"Ti 3d": 92, "O 2p": 4, "Tl 6p": 3, "the rest": 1}}, "ground_state": {"method": "r²SCAN", "program": "our DFT code", "energy_above_hull_meV_per_atom": 0, "magnetic_order": "none"}, "run_times": {"this_property": ["Our DFT code, r²SCAN single point with density of states (64 atoms, 36 k-points, 270-point k-mesh for the density of states): 5.0 min on 16 vCPUs (Intel Xeon)."]}}